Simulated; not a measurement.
{"formula": "CuVS2", "space_group": "P6_3/mmc", "property": "Bader charges", "method": {"name": "r²SCAN, with Bader's analysis of the density", "program": "our DFT code", "known_error": "In our tests on over 100 crystals, our DFT code's and VASP's mean charges of an element differed by 0.01 e in the median, and by about 0.3 e at most, in perchlorates, where our DFT code's match a calculation with all the electrons."}, "notes": ["A Bader charge is not an oxidation state: in a salt it's usually smaller, and in an alloy it also counts how the atoms share the space.", "Our own script averages the atoms' charges, and gives any maximum of the density on a bond between two like atoms of a non-metal or metalloid to those atoms.", "The remaining notes are on the crystal's structure and ground state.", "r²SCAN can choose the wrong magnetic order, or give one to a crystal that really has none."], "caution": "The crystal's structure or ground state is in some doubt; see the notes after the results.", "structure": {"cell": {"a": 3.255, "c": 14.317}, "sites": [["Cu", "2a", 0, 0, 0], ["V", "2c", "1/3", "2/3", 0.25], ["S", "4e", 0, 0, 0.1497]], "relaxed_in": "r²SCAN", "starting_structure": "a calculated one from the Alexandria database"}, "values": {"mean_charges_e": {"Cu": 0.4, "V": 1.43, "S": -0.91}, "mean_basin_volumes_Å3": {"Cu": 17.0, "V": 9.3, "S": 19.7}}, "ground_state": {"method": "r²SCAN", "program": "our DFT code", "energy_above_hull_meV_per_atom": 134, "magnetic_order": "antiferromagnetic"}, "notes_on_the_results": {"notes": ["The remaining notes are on the crystal's structure and ground state.", "In its magnetic order, a distortion strains the crystal by up to 0.5% and shifts atoms by up to 0.06 Å, which is averaged out in the structure that is given.", "Calculated moments can open a gap as narrow as this crystal's in one that is really a metal, as r²SCAN's do in TaSe₂, though a real gap may also be wider."]}, "run_times": {"this_property": ["Our DFT code, r²SCAN single point with Bader charges (16 atoms, 140 k-points, spin-polarised): 31 s on 16 vCPUs (AMD EPYC)."]}}